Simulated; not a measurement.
{"formula": "Ca2PdAg", "space_group": "Fm-3m", "property": "orbital make-up of the electronic states", "method": {"name": "r²SCAN, with Löwdin's projections of the states", "program": "our DFT code", "known_error": "In our tests on 61 crystals, our DFT code and VASP agreed within 0.05 eV on a centre and 1 point on a share nine times in ten, but another choice of orbitals often changes a share by 10 to 60% of itself, and typically moves a centre by 0.1 eV, or by 0.3 for an early metal's d and 0.7 for a metal's p."}, "notes": ["Our DFT code projects the states on free atoms' orbitals, made orthogonal by Löwdin's method, and our own script averages over energy, so counts and shares are approximate.", "A shell's centre is the mean energy of the middle 80% of its filled states, over all its element's atoms, and its marks are the means around their 10% and 90% points. Its count includes its share of the bonds, so a formally empty shell has one too.", "Energies are from the Fermi level, and states are counted down to −12 eV. A shell may have gaps between its marks, so its centre is a mean and needn't be a level. Weight in a distant band can pull a mark far out, and the centre too.", "Densities of states are of both spins, and are converged to about 5%, except beside narrow peaks and in dips. Those at the Fermi level are averaged over about 0.1 eV, so beside a steep edge they take in its tail.", "The empty d shell of Ca is projected on for the shares, and not for the counts.", "The d shell of Ca is wide enough to take in part of the neighbours' states, so its weight at the Fermi level can be too high."], "caution": "Some of these results are doubtful; see the notes after them.", "structure": {"cell": {"a": 7.189}, "sites": [["Ca", "8c", 0.25, 0.25, 0.25], ["Pd", "4a", 0, 0, 0], ["Ag", "4b", 0.5, 0.5, 0.5]], "relaxed_in": "r²SCAN", "starting_structure": "a calculated one from the Alexandria database"}, "values": {"filled_shells": {"Pd 4d": {"electrons_per_atom": 9.7, "centre_eV": -2.78, "lower_mark_eV": -3.2, "upper_mark_eV": -2.4}, "Ag 4d": {"electrons_per_atom": 9.9, "centre_eV": -5.28, "lower_mark_eV": -5.4, "upper_mark_eV": -5.2}}, "states_at_the_fermi_level_per_eV_per_atom": 0.47, "mean_states_per_eV_per_atom_in_ranges_from_the_fermi_level": {"−1.5 to 0 eV": 0.31, "−0.3 to 0 eV": 0.31, "0 to 0.3 eV": 0.66, "0 to 1.5 eV": 0.61}, "shares_at_the_fermi_level_percent": {"Ca 3d": 52, "Pd 4d": 5, "Ag 4d": 1, "the rest": 42}, "states_at_the_fermi_level_per_eV_per_atom_of_its_element": {"Ca 3d": 0.49, "Pd 4d": 0.087, "Ag 4d": 0.019}}, "ground_state": {"method": "r²SCAN", "program": "our DFT code", "energy_above_hull_meV_per_atom": 32, "magnetic_order": "none"}, "notes_on_the_results": {"notes": ["Within 1.5 eV of the Fermi level the density of states, per eV and atom and averaged over about 0.1 eV, is highest (0.68) at +0.50 eV. Within 1.5 eV of the Fermi level it is lowest (0.23) at −0.55 eV.", "The rest of the states lies in shells that aren't named, such as most elements' outer s, or in no orbital, as between the atoms. At the Fermi level it is so large that the named shells are a poor description. Most metals' empty p shells aren't projected on, so their neighbours' counts and shares take in part of that weight.", "The remaining notes are on the crystal's structure and ground state.", "The crystal lies 32 meV per atom above another structure of this formula, one from Alexandria in space group P2_1/m."]}, "run_times": {"this_property": ["Our DFT code, r²SCAN single point with density of states, 2 runs (4 atoms, 9×9×9 k-mesh, 16×16×16 k-mesh for the density of states): 19 to 20 s each on 4 vCPUs (Intel Xeon).", "Of these, the runs added for the analysis of the shells (methods run: r²SCAN) used 80 vCPU-seconds.", "Of these, the runs added for the analysis of the Fermi level (methods run: r²SCAN) used 76 vCPU-seconds.", "A calculation may also rest on runs that weren't added for it."]}}